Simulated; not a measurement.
{"formula": "Sr2MgWO6", "space_group": "I4/m", "property": "point defect", "of": {"defect": "W on Mg's site"}, "method": {"name": "r²SCAN supercell at one k-point, searched from several starting structures in PBEsol, relaxed in VASP, given its energies by single points in our DFT code, corrected for its size, and set against HSE06's band edges", "program": "VASP 6.6.1 for the supercells' structures, with our DFT code for their energies, our DFT code for the band edges and the permittivity, and pydefect 0.10.1 for the correction", "known_error": "This sort of defect wasn't checked systematically, but donors' levels deeper than 0.1 eV were 0.4 eV from measured ones on average, and anion vacancies' 0.6 eV; formation energies were 0.5 eV off for Schottky and Frenkel pairs, nearly all in halides, and a like calculation of neutral oxygen vacancies was 0.8 eV off. All those tests but the oxygen vacancies' had VASP's energies for the supercells, and not our DFT code's. The cells weren't relaxed again in our DFT code, which would usually change the energies only slightly. A capture's relaxation and emission peak are more sensitive to that."}, "notes": ["Charges from +4 to −2 were calculated, in a supercell of 60 atoms whose images lie 9.7 Å apart. There, at one mean-value k-point, away from Γ, VASP relaxed 24 defect structures with PBEsol, and then, with r²SCAN, the best at each charge that the defect held. A relaxation stops, often at its first step in the second functional, once it is predicted to gain under 4 meV more in the first or 8 meV in the second, and that gain is counted. One that runs out of steps may have up to 50 meV left. The size correction (after Kumagai and Oba) uses a static permittivity of 19 to 22 by axis.", "Where W has a partly filled d or f shell, its levels are less sure, since r²SCAN misplaces such a shell.", "The remaining notes are on the crystal's structure and ground state.", "In a wide-gap oxide of Ti, V, Nb, Ta, Mo or W, the gap in r²SCAN is typically 0 to 15% below the measured edge of absorption, by our tests."], "caution": "Some of these results are doubtful; see the notes after them.", "structure": {"cell": {"a": 5.57, "c": 7.971}, "sites": [["Sr", "4d", 0, 0.5, 0.25], ["Mg", "2a", 0, 0, 0], ["W", "2b", 0, 0, 0.5], ["O", "4e", 0, 0, 0.259], ["O", "8h", 0.2238, 0.2946, 0]], "relaxed_in": "r²SCAN", "starting_structure": "a calculated one from the Materials Project"}, "values": {"host_band_gap_eV": 4.46, "stable_charges": null, "transition_levels": [{"charges": "+4/+1", "above_valence_band_eV": null, "below_conduction_band_eV": null}, {"charges": "+1/0", "above_valence_band_eV": null, "below_conduction_band_eV": null}], "formation_energy_with_fermi_level_at_valence_band_top_eV": {"+4": null, "+3": -9.56, "+2": -5.88, "+1": -2.2, "0": null}, "formation_energy_with_fermi_level_in_mid_gap_eV": null, "growth_for_these_energies": {"favours_the_defect": "most", "chemical_potentials_from_elements_at_0_K_eV": {"W": 0.0, "Mg": -2.79}, "in_equilibrium_with": ["elemental W", "solid Sr₂WO₅ from our own calculations", "solid SrWO₄ from the Materials Project"]}, "opposite_growth": {"chemical_potentials_from_elements_at_0_K_eV": {"W": -9.04, "Mg": -4.85}, "in_equilibrium_with": ["O₂ gas at 1000 K and 1 bar", "solid MgO from the Materials Project", "solid SrO from the Materials Project"], "adds_to_formation_energy_eV": 6.98}, "unpaired_electrons": {"+4": 0, "+1": 3, "0": 0}, "capture_of_a_carrier": {"charge_before": 1, "captures": "hole", "zero_phonon_line_eV": 3.68, "relaxation_energy_eV": 0.73, "mean_phonon_energy_meV": 74, "huang_rhys_factor": 9.9, "classical_barrier_to_nonradiative_capture_eV": 2.99, "emission_peak_if_radiative_eV": 2.95, "emission_width_at_300_K_eV": 0.58}}, "ground_state": {"method": "r²SCAN", "program": "our DFT code", "energy_above_hull_meV_per_atom": 0, "magnetic_order": "none"}, "notes_on_the_results": {"notes": ["Aligned by the mean electrostatic potential, HSE06's valence-band top lies 0.74 eV below r²SCAN's, and its conduction-band bottom 0.38 eV above r²SCAN's, whose gap is 3.34 eV with the supercell's settings. These values leave out spin–orbit coupling, which narrows the ground state's gap by 0.02 eV. Unless it is said below, a deep level stays put while those edges move, so its depth changes by that edge's shift.", "The formation energies and levels are from single points in our DFT code with r²SCAN, at the same k-point, on the structures that VASP relaxed: the perfect cell's and the defect's at charges of +4, +3, +2, +1, 0, −1 and −2. The elements' energies are our DFT code's too, as the chemical potentials are. The structures, the spins, the orbitals that decide which states count and the relaxation that follows a capture are VASP's. So are r²SCAN's own gap and band edges above, and the energy by which the perfect crystal traps a carrier, which therefore compares only roughly with the energies here.", "A charge between +4 and +1 may be stable too. It isn't clear whether one of its orbitals shifts with a band edge from r²SCAN to HSE06, which leaves its level (−1/−2) unsettled.", "At a charge of +4, it has 6 O at 1.92 Å, where Mg had 6 O at 2.06 Å. At a charge of +1, with three unpaired electrons and 58% of the atoms' spin on one W, it has 6 O at 2.01 Å, where Mg had 6 O at 2.06 Å. At a charge of −1, with one unpaired electron and 59% of the atoms' spin on one W, it has 6 O at 2.01 Å, where Mg had 6 O at 2.06 Å. At a charge of −2, it has 6 O at 2.01 Å, where Mg had 6 O at 2.06 Å.", "At a charge of +1 the defect can capture a hole from the valence-band top, which frees 3.68 eV. The atoms then move, by 1.3 amu^½ Å in mass-weighted distance, and give 0.73 eV to phonons, so the emission peaks at 2.95 eV. Of that relaxation, 0.48 eV is the correction for the cell's size, mostly for the ions' polarisation beyond it. The motion and its forces are only those within the cell. By the forces that set off that motion, the phonons' mean energy is 74 meV, and so the Huang–Rhys factor is 9.9. That makes the band 0.55 eV wide at half its height in the cold, and 0.58 eV at 300 K. The two states' parabolas cross 3.0 eV up, which is the classical barrier to capture without light. Any error in HSE06's gap passes into these energies. This capture is at the level (+2/+1), 3.68 eV above the valence-band top and 0.78 eV below the conduction-band bottom. That isn't among the levels above, since the state at a charge of +2 misses being stable by 0.00 eV where it comes nearest. In that state, with two unpaired electrons and 61% of the atoms' spin on one W, it has 6 O at 1.97 to 2.02 Å, where Mg had 6 O at 2.06 Å. Stiff modes rule the phonons' mean energy, so the Huang–Rhys factor is a lower bound. This isn't the light of a transition within W's own d or f shells, which wasn't calculated. The hole is taken from its band's edge, though by this method it first traps itself in this crystal, by 0.57 eV, which would lower the zero-phonon line by as much. In our tests in GaN, this method's emission peaks were 0.15 to 0.9 eV too low.", "At a charge of −1, but for the move of the conduction-band bottom to HSE06's, electrons are bound hardly more deeply than in the perfect crystal, if at all, and may lie on the host. So that charge isn't counted. At a charge of −2, but for the move of the conduction-band bottom to HSE06's, electrons are bound hardly more deeply than in the perfect crystal, if at all, and may lie on the host. So that charge isn't counted. The closed shell at a charge of 0 came out unstable beside a stable open one, from whose structure it wasn't started. So a lower form or spin of it may have been missed, and its energy and levels aren't settled. Whether a charge more negative than 0 is stable isn't known, since that turns on an energy that this method can't give.", "These numbers aren't settled, and are only for information. The charges that came out stable are +4, +1, −1 and −2. With the Fermi level at the valence-band top, the formation energy came out at 2.08 eV at a charge of 0, 5.98 eV at −1 and 10.17 eV at −2. Counted from the valence-band top, the runs put the level (+1/−1) at 4.09 eV and the level (−1/−2) at 4.19 eV.", "O₂ is taken as no richer than at 1000 K and 1 bar, and all else is at 0 K. With the Fermi level near enough to the valence-band top its energy is below zero, so it would form until it had pushed the Fermi level back.", "Its structure at a charge of 0 isn't described here, and may differ by bonds that are broken or made. Each charge's spin was chosen at a k-point that splits degenerate levels, and in PBEsol unless another came close there, so a higher one may be the true one. Only the nearest neighbours are listed, so longer bonds may be left out. In such a compound of W, HSE06's gap may be too wide as well as too narrow, and the levels' depths err with it. The edges' error also passes into the formation energies of charged states, and of those with a shallow or localised carrier.", "At one or more charges, the potentials at the distant atoms, on which the correction for the supercell's size is aligned, disagree among themselves. So that correction is unusually uncertain there, and the values that it's likeliest to spoil aren't given."]}, "run_times": {"this_property": ["Our DFT code, HSE06 single point with band energies (10 atoms, 4×4×4 k-mesh, bands at 5 k-points): 20 s on 16 vCPUs (AMD EPYC).", "Our DFT code, r²SCAN single point with band energies (10 atoms, 6×6×6 k-mesh, bands at 4 k-points): 6 s on 4 vCPUs (AMD EPYC).", "Our DFT code, r²SCAN DFPT Γ-point phonons, permittivity and Born charges with their ground state (10 atoms, 4×4×4 k-mesh, further k-points of its own for the field's response): 9 s on 16 vCPUs (AMD EPYC).", "pydefect, finite-size charge corrections, 27 runs: 2 to 5 s each on 4 vCPUs, summing to 67 s.", "Our DFT code, r²SCAN single point, 8 runs (60 atoms, 1 k-point): from 26 s (charged cell) to 65 s (spin-polarised, charged cell) on 4 vCPUs (Intel Xeon), summing to 5.9 min.", "Its runs, timed or not, include those on the perfect crystal, and any on an element, but not those behind its hull of competing phases."]}}